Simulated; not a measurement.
{"formula": "YPS", "space_group": "Pnma", "property": "Seebeck coefficient against doping and temperature", "of": {"carriers": "holes"}, "method": {"name": "Boltzmann equation at a constant relaxation time, on r²SCAN's bands with spin–orbit coupling", "program": "The DFT code and BoltzTraP2 26.3.1", "known_error": "In our tests on 18 doped crystals with gaps under 1 eV in r²SCAN, it missed 76 measured coefficients by 24 μV/K in the median, and nine in ten by under 100. Our checks add no k-points between the lines that a note describes, so a value can occasionally be off by several times what they show, above all where many bands cross near an edge, as in a supercell."}, "notes": ["The undoped values hang on the gap, and the coefficient above all on the assumption that electrons and holes have the same relaxation time. At 300 K they hold only for a perfect crystal, since a real one's defects can outnumber so few carriers.", "Each mass is that of one parabolic band with as many holes and the same conductivity or Seebeck coefficient. Those are of the holes alone, and count the undoped crystal's own among them.", "The values without an axis are for grains of all orientations side by side.", "While one sign of carrier conducts, the coefficient depends on how the relaxation time changes with energy, and not on its length. The second set of values has scattering in proportion to the density of states, which in doped crystals missed measurements by more, nearly always falling short, and sometimes had the wrong sign.", "The highest power factor is sought among the dopings of 10¹⁷ to 10²¹ per cm³ that give the coefficient the carriers' own sign, and leave the Fermi level within 0.5 eV of the gap.", "Doping only moves the Fermi level in the static crystal's bands, which is crude at 10²¹ per cm³. Phonon drag and polarons are left out, and whether the crystal can be so doped or so heated isn't calculated."], "caution": "Some of these results are doubtful; see the notes after them.", "structure": {"cell": {"a": 5.378, "b": 5.335, "c": 16.744}, "sites": [["Y", "4c", 0.0124, 0.25, 0.147], ["Y", "4c", 0.4855, 0.25, 0.8619], ["P", "8d", 0.2043, 0.5386, 0.9972], ["S", "4c", 0.0089, 0.25, 0.3162], ["S", "4c", 0.4867, 0.25, 0.6888]], "relaxed_in": "r²SCAN", "starting_structure": "a calculated one from the Materials Project"}, "values": {"net_doping_per_cm3": [1e+18, 1e+19, 1e+20, 1e+21], "seebeck_coefficient_microvolt_per_K": {"300 K": [595, 398, 209, 79], "600 K": [-144, 448, 305, 133], "900 K": [-246, -126, 310, 166]}, "seebeck_coefficient_with_scattering_by_density_of_states_microvolt_per_K": {"300 K": [517, 321, 142, 24], "600 K": [-472, 195, 238, 96], "900 K": [-350, -356, 85, 145]}, "seebeck_coefficient_by_axis_microvolt_per_K": {"a": {"300 K": [592, 395, 205, 65], "600 K": [-344, 376, 289, 114], "900 K": [-329, -280, 240, 150]}, "b": {"300 K": [608, 411, 220, 97], "600 K": [118, 498, 328, 158], "900 K": [-79, 104, 360, 190]}, "c": {"300 K": [581, 384, 201, null], "600 K": [606, 483, 289, null], "900 K": [360, null, null, null]}}, "conductivity_over_relaxation_time_1e18_per_ohm_m_s": {"300 K": [0.024, 0.23, 2.2, 15], "600 K": [0.074, 0.18, 1.6, 13], "900 K": [0.82, 0.64, 1.4, 12]}, "conductivity_over_relaxation_time_by_axis_1e18_per_ohm_m_s": {"a": {"300 K": [0.028, 0.28, 2.6, 16], "600 K": [0.15, 0.2, 1.8, 13], "900 K": [1.8, 1.3, 1.5, 11]}, "b": {"300 K": [0.025, 0.25, 2.4, 18], "600 K": [0.057, 0.21, 2.0, 18], "900 K": [0.54, 0.51, 1.9, 18]}, "c": {"300 K": [0.018, 0.18, 1.6, null], "600 K": [0.019, 0.12, 1.1, null], "900 K": [0.1, null, null, null]}}, "undoped_seebeck_coefficient_microvolt_per_K": {"300 K": -553, "600 K": -337, "900 K": -256}, "undoped_seebeck_coefficient_with_scattering_by_density_of_states_microvolt_per_K": {"300 K": -850, "600 K": -490, "900 K": -348}, "undoped_seebeck_coefficient_by_axis_microvolt_per_K": {"a": {"300 K": -760, "600 K": -444, "900 K": -331}, "b": {"300 K": -286, "600 K": -147, "900 K": -98}, "c": {"300 K": 1004, "600 K": 588, "900 K": 348}}, "undoped_conductivity_over_relaxation_time_1e18_per_ohm_m_s": {"300 K": 0.00024, "600 K": 0.095, "900 K": 0.85}, "undoped_conductivity_over_relaxation_time_by_axis_1e18_per_ohm_m_s": {"a": {"300 K": 0.00052, "600 K": 0.21, "900 K": 1.9}, "b": {"300 K": 0.00016, "600 K": 0.061, "900 K": 0.55}, "c": {"300 K": 4.2e-05, "600 K": 0.012, "900 K": 0.096}}, "undoped_carriers_of_each_sign_per_cm3": {"300 K": 2100000000000000.0, "600 K": 9.4e+17, "900 K": 9e+18}, "fermi_level_below_the_valence_band_top_eV": {"300 K": [-0.11, -0.05, 0.02, 0.12], "600 K": [-0.27, -0.17, -0.05, 0.1], "900 K": [-0.32, -0.29, -0.14, 0.07]}, "conductivity_mass_in_electron_masses": {"300 K": [1.2, 1.2, 1.3, 1.9], "600 K": [1.7, 1.7, 1.7, 2.1], "900 K": [2.0, 2.0, 2.1, 2.4]}, "seebeck_mass_in_electron_masses": {"300 K": [2.2, 2.2, 2.2, 2.8], "600 K": [2.4, 2.4, 2.5, 2.6], "900 K": [2.4, 2.4, 2.4, 2.4]}, "highest_power_factor_over_relaxation_time_1e10_W_per_m_K2_s": {"300 K": 10, "600 K": 24, "900 K": 33}, "doping_at_that_power_factor_per_cm3": {"300 K": 2e+20, "600 K": 7e+20, "900 K": 9e+20}, "seebeck_coefficient_at_that_power_factor_microvolt_per_K": {"300 K": 154, "600 K": 159, "900 K": 172}, "gap_of_these_bands_eV": 0.52}, "ground_state": {"method": "r²SCAN", "program": "dft", "energy_above_hull_meV_per_atom": 0, "magnetic_order": "none"}, "notes_on_the_results": {"notes": ["The undoped crystal's own electrons and holes change the coefficient by 10 μV/K or more up to 10¹⁹ per cm³ at 600 K and up to 10²⁰ at 900 K, and the second set's often at heavier doping and lower temperature too. Those values, of which some even have their sign reversed, hang on the gap, and on giving electrons and holes the same relaxation time. r²SCAN usually makes a gap too narrow. HSE06 gives these bands a gap of 0.89 eV.", "The bands have a gap of 0.52 eV, against a gap of 0.52 eV without spin–orbit coupling.", "The sums count the calculated bands' states within 1.2 eV of the band edges, with BoltzTraP2's limit on the Fermi function's argument (fd._FD_XMAX) set to 60. For the second set, our script finds the mean squared velocity at each energy in bins of 0.005 meV, on up to eight randomly shifted k-meshes.", "BoltzTraP2 interpolated the bands from 857 k-points that symmetry leaves distinct, and misses further points near the edges by about 1 meV. The crystal's lattice planes lie up to 16.7 Å apart, so each k-point near a band edge was put on a line of 16 across the zone, at right angles to those planes. As a check, the sums were repeated with lines of half as many, and with a Fourier series that is smoother from one line to the next, each time with other random shifts. That changes the given tables of Seebeck coefficients and conductivities by 5% or less, with a coefficient's size taken as at least 86 μV/K and at most 500. Any that it changes by over 5%, or doesn't give, is null, as is an axis's coefficient wherever its conductivity is. So is any mass or power factor that rests on one, or itself changes by over 10%, or whose best doping isn't settled.", "The remaining notes are on the crystal's structure and ground state.", "At its size, the gap in r²SCAN is typically 20 to 40% too narrow, by our tests, and can be under half the real one."]}, "run_times": {"this_property": ["r²SCAN+SOC single point with band energies, 7 runs (24 atoms, 36 k-points): from 42 s (bands at 27 k-points) to 5.1 min (bands at 181 k-points) on 16 vCPUs, summing to 21 min.", "BoltzTraP2, band interpolation and Boltzmann transport, 3 runs (24 atoms, 11 bands): from 20 s (518 irreducible k-points) to 25 s (857 irreducible k-points) on 4 vCPUs (AMD EPYC), summing to 69 s.", "Together these used 5.6 vCPU-hours."]}}